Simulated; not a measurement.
{"subject": "Diffusion of one Al adatom at a B step (with a triangular microfacet) of Rh(111)", "series": ["Adatoms at a B step (with a triangular microfacet) of Rh(111), in which the adatom changes", "Al adatoms at a B step (with a triangular microfacet) of metals' close-packed faces, in which the substrate's metal changes"], "substrate": "The cell has Rh₉₆ and one adatom, in 10.69 × 12.54 Å at 90°, and is 24.7 Å high. It was cut from the fcc crystal (a = 3.780 Å in PBEsol), with close-packed rows along x, and its lowest 48 atoms are held. The slab is the vicinal (3 3 2) face, whose straight steps have no kinks and lie only five or six rows apart. The clean slab was relaxed in each semilocal method, also from one random shake, which found nothing lower by over 0.02 eV. No other reconstruction was tried, whatever the real face does.", "method": {"PBEsol": "Plane-wave PAW in the DFT code, with a cutoff of 420 eV (the middle of a smooth one), 3 × 3 k-points centred on Γ, Gaussian smearing of 0.15 eV extrapolated to zero, and a dipole correction. Sites and saddles were run without spin, unless a test of each found a lower magnetic state. Each site and saddle is converged to 0.03 eV/Å on DFT's own forces, and each saddle's DFT curvature along its path is negative or nearly zero, unless a doubt says otherwise. Forces had an SCF tolerance of 1e-6 eV an atom, which is looser than the default. Each energy had the default, and the program's search for lower electronic states. In a magnetic slab that search keeps the order of the slab's moments.", "r²SCAN+rVV10": "Converged in the same way at its own lattice constant (+0.2%), with a cutoff of 450 eV. Its points began at PBEsol's, and it had no search of its own for other sites or paths.", "RPBE": "Converged in the same way at its own lattice constant (+1.9%), with a cutoff of 420 eV. Its points began at PBEsol's, and it had no search of its own for other sites or paths.", "search": "The learned potential PET-MAD-S v1.6.0, corrected to this case's 32 PBEsol points, proposed the structures. From 19 unlike places it found 7 sites and traced 6 paths between sites, and 3 exchanges with one surface atom, of which DFT followed the lowest if it came within about 0.6 eV of the hops. Every energy here is DFT's, but which sites a saddle joins, and the stability of each point in other directions, rest on that corrected potential.", "left_out": "The energies have no zero-point or thermal part, and no spin–orbit coupling. The cell is neutral, and the surface has no defects but those named."}, "known_errors": ["Against 5 measured barriers along steps, r²SCAN+rVV10's median error is 35% (0.27 eV), and against 10 measured Ehrlich–Schwoebel barriers it is 0.15 eV (120% of their mean size), with 0.68 eV the worst. PBEsol's are 39% and 136%, and RPBE's 30% and 98%. Always guessing the median measured value would err by 18% and 0.05 eV (44%), so both miss our marks. It was noticed afterwards that one measured descent probably counts from a trap at the step's brink. Counted so, r²SCAN+rVV10's median error falls to 0.10 eV (85%), which still misses. Real steps have kinks, at which descent can be easier. On flat faces, mostly of metals, r²SCAN+rVV10's barriers have a median error of 26% against 87 measurements, which misses our mark of 20%.", "Against 26 measured adsorption energies of metal atoms, nearly all on metals, r²SCAN+rVV10's median error is 26% (0.53 eV; always guessing the measured median gives 15%), and it binds too strongly in 21. That misses our mark of 10%.", "A harder search from other starts, begun on another potential, was made for 7 random cases of this sort (1 slower one had not ended, and may do worse). It changed none of 27 barriers by over 0.03 eV, and 1 more had a value in only one of the searches. Rearranged structures are only met by chance, and it met one over 0.1 eV below the usual search's lowest in none of those cases.", "In 4 random cases at steps, one more layer with a finer k-mesh and more vacuum changed barriers by a mean of 0.02 eV (4% of their mean size) and at most 0.05 eV, and adsorption energies by a mean of 0.01 eV (1% or less of their mean size) and at most 0.01 eV. It changed one case's Ehrlich–Schwoebel barriers by more, from +0.09 to -0.06 eV by a hop, and from -0.07 to -0.16 by exchange. Wider terraces weren't tried. "], "meanings": "An adsorption energy is from the clean slab and the free atom, and is negative where the atom binds. The terrace's hop runs along the step, between the first and second rows behind the edge's own. A barrier for descending counts from the lowest site at the brink, or from the terrace's if the brink has none. An Ehrlich–Schwoebel barrier is the descent's saddle less that of the terrace's hop. In an exchange the adatom takes the place of an atom of the edge, and pushes it out to the step's foot. Exchange on the terrace and along the foot isn't covered, though on some (100) faces it is the terrace's easier move.", "doubts": ["Some of these results are doubtful; see the notes after them."], "energies_eV": {"barrier for hopping on the terrace": {"PBEsol": 0.192, "r²SCAN+rVV10": 0.21, "RPBE": 0.175}, "barrier for hopping along the step's foot": {"PBEsol": 0.329, "r²SCAN+rVV10": 0.287, "RPBE": 0.275}, "barrier for descending by a hop": {"PBEsol": 0.594, "r²SCAN+rVV10": 0.589, "RPBE": 0.522}, "Ehrlich–Schwoebel barrier, by a hop": {"PBEsol": 0.473, "r²SCAN+rVV10": 0.471, "RPBE": 0.405}, "barrier for descending by exchange": {"PBEsol": 0.41, "r²SCAN+rVV10": 0.331, "RPBE": 0.324}, "Ehrlich–Schwoebel barrier, by exchange": {"PBEsol": 0.289, "r²SCAN+rVV10": 0.212, "RPBE": 0.207}, "energy at the step's foot, from the terrace": {"PBEsol": -0.927, "r²SCAN+rVV10": -0.88, "RPBE": -0.791}, "adsorption energy at the step's foot": {"PBEsol": -5.687, "r²SCAN+rVV10": -5.645, "RPBE": -4.753}}, "agreement_between_methods": ["The barrier for hopping along the step's foot spans 0.054 eV among these 3 methods, or 18% of their mean size.", "The adsorption energy at the step's foot spans 0.934 eV among these 3 methods, or 17% of their mean size.", "Of descent by a hop and descent by exchange, descent by exchange is lower in PBEsol, r²SCAN+rVV10 and RPBE.", "They agree on the sign of each energy that more than one of them gives."], "rates_per_second": {"about": "At 25, 100, 250 and 400 °C, for crossing one copy of that saddle from the site that its barrier counts from, by transition-state theory with no tunnelling or recrossing. Every method takes PBEsol's prefactors, which treat the adatom alone, on a held slab, as a quantum harmonic oscillator. The prefactors haven't been checked against measurements, and an error of 0.1 eV in a barrier changes a rate 49-fold at 25 °C and 5.6-fold at 400 °C.", "hopping on the terrace": {"prefactor": "4.1e12, 4.0e12, 4.0e12, 4.0e12 (from vibrations of 5.1, 5.1 and 9.4 THz at the site, and 6.5 and 9.4 THz across the saddle)", "PBEsol": "2.3e9, 1.0e10, 5.7e10, 1.5e11", "r²SCAN+rVV10": "1.1e9, 5.9e9, 3.8e10, 1.1e11", "RPBE": "4.5e9, 1.7e10, 8.3e10, 2.0e11", "fastest_over_slowest": "3.9, 3, 2.2, 1.8"}, "hopping along the step's foot": {"prefactor": "2.9e12, 2.9e12, 3.0e12, 3.0e12 (from vibrations of 4.1, 7.1 and 8.9 THz at the site, and 7.8 and 11.0 THz across the saddle)", "PBEsol": "8.0e6, 1.1e8, 2.0e9, 1.0e10", "r²SCAN+rVV10": "4.1e7, 3.9e8, 5.1e9, 2.1e10", "RPBE": "6.5e7, 5.7e8, 6.7e9, 2.6e10", "fastest_over_slowest": "8.2, 5.4, 3.3, 2.5"}, "descending by a hop": {"prefactor": "4.3e12, 4.2e12, 4.2e12, 4.2e12 (from vibrations of 4.7, 5.2 and 9.4 THz at the site, and 6.2 and 9.1 THz across the saddle)", "PBEsol": "3.9e2, 4.0e4, 8.0e6, 1.5e8", "r²SCAN+rVV10": "4.7e2, 4.7e4, 8.9e6, 1.6e8", "RPBE": "6.4e3, 3.8e5, 3.9e7, 5.2e8", "fastest_over_slowest": "16, 9.4, 4.9, 3.5"}, "descending by exchange": {"prefactor": "4.1e12, 4.0e12, 4.0e12, 4.0e12 (assumed to be that for hopping on the terrace, so these rates may be tenfold off or more)", "PBEsol": "4.8e5, 1.2e7, 4.5e8, 3.4e9", "r²SCAN+rVV10": "1.0e7, 1.4e8, 2.6e9, 1.3e10", "RPBE": "1.4e7, 1.7e8, 3.0e9, 1.5e10", "fastest_over_slowest": "28, 15, 6.7, 4.4"}}, "sites_and_saddles_in_PBEsol": {"terrace site": {"nearest_neighbours_A": "1 Rh at 2.40, 2 Rh at 2.41", "distance_beyond_the_edge's_row_A": -3.76, "height_over_the_edge's_row_A": 1.87, "most_displaced_atom_of_the_slab": "Rh, by 0.09 Å", "adatom's_Bader_charge_e": 1.22, "adatom's_Hirshfeld_moment_muB": 0.0, "change_in_the_work_function_eV": -0.29, "atoms_around_the_adatom_A": "Al 0.00 0.00 0.00; Rh 0.00 1.89 -1.49; Rh -1.40 -0.48 -1.89; Rh 1.40 -0.48 -1.89; Rh 2.68 1.82 -1.53; Rh -2.68 1.82 -1.53; Rh 0.00 -2.74 -2.31; Rh 0.00 0.68 -3.89"}, "saddle on the terrace": {"energy_over_the_terrace_site_eV": 0.192, "nearest_neighbours_A": "1 Rh at 2.34, 1 Rh at 2.35", "distance_beyond_the_edge's_row_A": -3.33, "height_over_the_edge's_row_A": 1.93, "most_displaced_atom_of_the_slab": "Rh, by 0.09 Å", "adatom's_Bader_charge_e": 1.13, "adatom's_Hirshfeld_moment_muB": 0.0, "change_in_the_work_function_eV": -0.29, "adatom's_rough_share_of_the_motion_along_the_path": 0.97, "atoms_around_the_adatom_A": "Al 0.00 0.00 0.00; Rh 0.77 1.48 -1.65; Rh -0.65 -0.92 -2.06; Rh -1.93 1.39 -1.62; Rh 2.07 -0.86 -2.01; Rh -0.61 3.65 -1.31; Rh -3.29 -0.86 -2.05; Rh 3.42 1.41 -1.67; Rh 0.74 -3.15 -2.45; Rh 0.73 0.27 -4.04"}, "site at the brink": {"energy_over_the_terrace_site_eV": 0.071, "nearest_neighbours_A": "2 Rh at 2.39, 1 Rh at 2.42", "distance_beyond_the_edge's_row_A": -1.49, "height_over_the_edge's_row_A": 1.85, "most_displaced_atom_of_the_slab": "Rh, by 0.09 Å", "adatom's_Bader_charge_e": 1.2, "adatom's_Hirshfeld_moment_muB": 0.0, "change_in_the_work_function_eV": -0.29, "atoms_around_the_adatom_A": "Al 0.00 0.00 0.00; Rh 1.40 -0.47 -1.89; Rh -1.40 -0.47 -1.88; Rh 0.00 1.88 -1.54; Rh 0.00 -2.69 -2.29; Rh 2.69 1.80 -1.55; Rh -2.69 1.80 -1.55; Rh 0.00 0.74 -3.87"}, "saddle of the descent by a hop": {"energy_over_the_terrace_site_eV": 0.665, "nearest_neighbours_A": "2 Rh at 2.35", "distance_beyond_the_edge's_row_A": 1.04, "height_over_the_edge's_row_A": 1.6, "most_displaced_atom_of_the_slab": "Rh, by 0.09 Å", "adatom's_Bader_charge_e": 1.04, "adatom's_Hirshfeld_moment_muB": 0.0, "change_in_the_work_function_eV": -0.24, "adatom's_rough_share_of_the_motion_along_the_path": 0.99, "atoms_around_the_adatom_A": "Al 0.00 0.00 0.00; Rh -1.42 -0.73 -1.72; Rh 1.42 -0.73 -1.72; Rh 0.00 -2.95 -2.09; Rh 0.00 0.51 -3.59; Rh -4.02 -0.75 -1.76; Rh 4.02 -0.75 -1.76"}, "saddle of the descent by exchange": {"energy_over_the_terrace_site_eV": 0.481, "nearest_neighbours_A": "1 Rh at 2.32, 2 Rh at 2.40", "distance_beyond_the_edge's_row_A": -0.9, "height_over_the_edge's_row_A": 1.39, "most_displaced_atom_of_the_slab": "Rh, by 0.90 Å, with its neighbours 1 Al at 2.32, 2 Rh at 2.50, 2 Rh at 2.74 Å", "adatom's_Bader_charge_e": 1.37, "adatom's_Hirshfeld_moment_muB": 0.0, "change_in_the_work_function_eV": -0.18, "adatom's_rough_share_of_the_motion_along_the_path": 0.35, "atoms_around_the_adatom_A": "Al 0.00 0.00 0.00; Rh 0.00 2.03 -1.12; Rh -1.41 -1.16 -1.55; Rh 1.42 -1.16 -1.55; Rh -2.59 1.16 -1.20; Rh 2.60 1.16 -1.20; Rh 0.00 0.11 -3.43; Rh 0.00 -3.35 -1.95; Rh -1.39 2.39 -3.16; Rh 1.40 2.39 -3.16"}, "site at the step's foot": {"energy_over_the_terrace_site_eV": -0.927, "nearest_neighbours_A": "1 Rh at 2.42, 2 Rh at 2.54, 2 Rh at 2.58", "distance_beyond_the_edge's_row_A": 2.24, "height_over_the_edge's_row_A": -0.14, "most_displaced_atom_of_the_slab": "Rh, by 0.11 Å", "adatom's_Bader_charge_e": 1.37, "adatom's_Hirshfeld_moment_muB": 0.0, "change_in_the_work_function_eV": -0.06, "atoms_around_the_adatom_A": "Al 0.00 0.00 0.00; Rh 0.00 -1.02 -2.20; Rh 1.35 1.30 -1.72; Rh -1.35 1.30 -1.72; Rh 1.34 -2.20 -0.21; Rh -1.35 -2.20 -0.21; Rh 2.69 -0.97 -2.10; Rh -2.69 -0.97 -2.10; Rh 0.00 3.57 -1.36"}, "saddle along the step's foot": {"energy_over_the_terrace_site_eV": -0.598, "nearest_neighbours_A": "1 Rh at 2.31, 1 Rh at 2.32, 2 Rh at 2.66", "distance_beyond_the_edge's_row_A": 2.19, "height_over_the_edge's_row_A": -0.12, "most_displaced_atom_of_the_slab": "Rh, by 0.17 Å", "adatom's_Bader_charge_e": 1.45, "adatom's_Hirshfeld_moment_muB": 0.0, "change_in_the_work_function_eV": -0.09, "adatom's_rough_share_of_the_motion_along_the_path": 0.97, "atoms_around_the_adatom_A": "Al 0.00 0.00 0.00; Rh 0.00 1.45 -1.80; Rh 0.00 -2.32 -0.16; Rh -1.35 -0.92 -2.10; Rh 1.35 -0.92 -2.10; Rh -2.68 -2.19 -0.23; Rh 2.68 -2.19 -0.23; Rh -2.68 1.36 -1.78; Rh 2.68 1.36 -1.78; Rh -1.35 3.63 -1.39; Rh 1.35 3.63 -1.39; Rh 0.00 -3.24 -2.58; Rh 0.00 0.19 -4.16"}}, "clean_surface": {"work_function_eV": {"PBEsol": 5.09, "r²SCAN+rVV10": 5.02, "RPBE": 4.78}, "largest_Hirshfeld_moment_of_an_atom_muB": {"PBEsol": 0.0, "r²SCAN+rVV10": 0.73, "RPBE": 0.0}}, "free_atom": {"moment_muB": {"PBEsol": 1.0, "r²SCAN+rVV10": 1.0, "RPBE": 1.0}}, "notes_on_the_results": {"doubts": ["The clean slab is magnetic in r²SCAN+rVV10 (up to 0.73 μB on an atom), but not in PBEsol and RPBE. That magnetism may be an error of the functional, which its values then carry."]}, "run_times": ["r²SCAN+rVV10 relaxation of a bulk metal in the DFT code (1 atoms): 9 s on 8 vCPUs (AMD EPYC).", "r²SCAN+rVV10 relaxation of a clean slab (96 atoms): 7,066 s on 16 vCPUs (AMD EPYC).", "PBEsol relaxation of a bulk metal in the DFT code (1 atoms): 8 s on 8 vCPUs (AMD EPYC).", "PBEsol relaxation of a clean slab, 2 runs (96 atoms): 196 to 647 s each on 16 vCPUs (AMD EPYC).", "search for sites and paths on the learned potential PET-MAD-S v1.6.0 (97 atoms): 536 s on 8 vCPUs (AMD EPYC).", "PBEsol single points that steer the search in the DFT code, 5 runs (97 atoms): 74 to 369 s each on 16 vCPUs (AMD EPYC, AMD EPYC 9755, Intel Xeon, Intel Xeon Platinum 8488C).", "search for sites and paths on the learned potential PET-MAD-S v1.6.0, corrected to the DFT points so far, 2 runs (97 atoms): 598 to 604 s each on 8 vCPUs (AMD EPYC).", "PBEsol points that settle a minimum, and its search for lower states, in the DFT code, 3 runs (97 atoms): 471 to 879 s each on 16 vCPUs (AMD EPYC, Intel Xeon).", "PBEsol points that settle a saddle, and its search for lower states, in the DFT code, 4 runs (97 atoms): 499 to 3,144 s each on 16 vCPUs (AMD EPYC, Intel Xeon).", "PBEsol single point of a clean slab, with the search for lower states, in the DFT code (96 atoms): 812 s on 16 vCPUs (AMD EPYC).", "PBEsol states of a free atom in the DFT code (1 atoms): 65 s on 8 vCPUs (AMD EPYC).", "PBEsol single points for the adatom's vibrations in the DFT code, 6 runs (97 atoms): 317 to 547 s each on 16 vCPUs (AMD EPYC 9755, Intel Xeon 6975P-C, Intel Xeon Platinum 8488C).", "r²SCAN+rVV10 single point of a clean slab, with the search for lower states, in the DFT code (96 atoms): 1,578 s on 16 vCPUs (AMD EPYC).", "r²SCAN+rVV10 states of a free atom in the DFT code (1 atoms): 222 s on 8 vCPUs (AMD EPYC).", "r²SCAN+rVV10 points that settle a minimum, and its search for lower states, in the DFT code, 3 runs (97 atoms): 570 to 716 s each on 32 vCPUs (AMD EPYC).", "r²SCAN+rVV10 points that settle a saddle, and its search for lower states, in the DFT code, 4 runs (97 atoms): 605 to 2,266 s each on 32 vCPUs (AMD EPYC, Intel Xeon).", "RPBE relaxation of a bulk metal in the DFT code (1 atoms): 8 s on 8 vCPUs (AMD EPYC).", "RPBE relaxation of a clean slab, 2 runs (96 atoms): 241 to 549 s each on 16 vCPUs (AMD EPYC).", "RPBE single point of a clean slab, with the search for lower states, in the DFT code (96 atoms): 771 s on 16 vCPUs (AMD EPYC).", "RPBE states of a free atom in the DFT code (1 atoms): 41 s on 8 vCPUs (AMD EPYC).", "RPBE points that settle a minimum, and its search for lower states, in the DFT code, 3 runs (97 atoms): 432 to 471 s each on 16 vCPUs (AMD EPYC).", "RPBE points that settle a saddle, and its search for lower states, in the DFT code, 4 runs (97 atoms): 481 to 591 s each on 16 vCPUs (AMD EPYC, Intel Xeon)."]}